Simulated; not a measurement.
{"formula": "V6O13", "space_group": "C2/m", "property": "the elastic constants, and the bulk, shear and Young's moduli, in a hybrid", "method": {"name": "small strains in a hybrid, starting from the crystal as relaxed in PBE0", "program": "dft", "run_in": "PBE0", "in_general": "The crystal is strained slightly along each independent direction, in the hybrid that relaxed it and its own magnetic order. Each cell's atoms are relaxed on a coarse k-mesh, and r²SCAN's change of stress on a fine one corrects for that, except in a magnetic or correlated insulator, or where a strain nearly closes r²SCAN's gap. The moduli are Hill's means at 0 K. The DFT code relaxes the crystal and each strained cell's atoms, and gives the stresses. Our own scripts combine them and fit the constants.", "caveats": ["The DFT code strained the relaxed crystal in PBE0. Its largest moment is 0.83 μB. Its stresses are corrected for a coarse k-mesh by runs of r²SCAN.", "Those differ slightly, which adds to the error of any difference between the runs, and can by itself fail a check."]}, "caution": "Some of these results are doubtful; see the notes after them.", "structure": {"cell": {"a": 11.897, "b": 3.638, "c": 10.169, "beta": 100.95}, "sites": [["V", "4i", 0.0858, 0, 0.6414], ["V", "4i", 0.1471, 0, 0.0044], ["V", "4i", 0.2149, 0, 0.3635], ["O", "2a", 0, 0, 0], ["O", "4i", 0.0581, 0, 0.4039], ["O", "4i", 0.1128, 0, 0.8031], ["O", "4i", 0.1776, 0, 0.1999], ["O", "4i", 0.2456, 0, 0.5898], ["O", "4i", 0.3206, 0, 0.9989], ["O", "4i", 0.3814, 0, 0.3836]], "relaxed_in": "PBE0", "starting_structure": "a measured one from the Crystallography Open Database"}, "values": {"bulk_modulus_in_GPa": 174, "shear_modulus_in_GPa": 75, "Young's_modulus_in_GPa": 196}, "notes_on_the_results": {"notes": ["The DFT code strained the relaxed crystal in PBE0. Its largest moment is 0.83 μB. Its stresses are corrected for a coarse k-mesh by runs of r²SCAN. r²SCAN has next to no gap there, so a second coarse mesh checks that correction. With unscreened exchange a metal's shear constants may be further off.", "Elastic constants in GPa (atoms relaxed under strains of about 2%, x along a and y in the plane of a and b): C₁₁ = 307, C₁₂ = 141, C₁₃ = 92.4, C₂₂ = 373, C₂₃ = 104, C₃₃ = 250, C₄₄ = 63.8, C₅₅ = 66.2, C₆₆ = 57.0, C₁₅ = 2.4, C₂₅ = −1.5, C₃₅ = 10.7, C₄₆ = 0.4.", "A polycrystal, by Hill's mean: bulk modulus 174 GPa, shear modulus 74.5 GPa, Young's modulus 196 GPa, Poisson's ratio 0.31.", "With 36 k-points on the coarse mesh in place of 24, the bulk and shear moduli are 174 and 74.5 GPa, and single strains' stiffnesses move by up to 1%.", "Held at PBE0's lattice and not its own, and with its atoms relaxed, r²SCAN gives a bulk modulus of 183 GPa and a shear modulus of 73.5 GPa."], "on_the_method": {"caveats": ["r²SCAN has next to no gap there, so a second coarse mesh checks that correction. With unscreened exchange a metal's shear constants may be further off.", "With 36 k-points on the coarse mesh in place of 24, the bulk and shear moduli are 174 and 74.5 GPa, and single strains' stiffnesses move by up to 1%."]}}, "run_times": {"this_calculation": ["r²SCAN relaxation in a fixed cell for the elastic constants, 9 runs (19 atoms, 1,350 k-points, spin-polarised): from 9.0 min (7 steps) to 49 min (8 steps) on 16 vCPUs, summing to 2.9 h.", "PBE0 relaxation in a fixed cell for the elastic constants, 9 runs (19 atoms, 24 k-points, spin-polarised): from 4.4 min (5 steps) to 24 min (11 steps) on 16 vCPUs, summing to 2.0 h.", "r²SCAN single point for the elastic constants, 16 runs (19 atoms, spin-polarised): from 7 s (24 k-points) to 11 s (36 k-points) on 4 vCPUs (AMD EPYC), summing to 2.4 min.", "r²SCAN single point for the elastic constants (19 atoms, 36 k-points, spin-polarised): 6 s on 16 vCPUs (AMD EPYC).", "r²SCAN single point for the elastic constants, 9 runs (19 atoms, 1,350 k-points, spin-polarised): 1.8 to 8.2 min each on 16 vCPUs, summing to 37 min.", "PBE0 single point for the elastic constants, 8 runs (19 atoms, 36 k-points, spin-polarised): 2.2 to 5.6 min each on 16 vCPUs, summing to 32 min.", "Together these used 97 vCPU-hours."]}}